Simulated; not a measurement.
{"formula": "C8H7BrO4", "space_group": "P2_1/c", "property": "refractive index and optical absorption", "method": {"name": "r²SCAN+rVV10 by independent particles, moved to HSE06's gap, without excitons, local fields, phonons or spin–orbit coupling", "program": "dft", "known_error": "In our tests on three crystals of molecules or rare-gas atoms the refractive index was 6 to 9% too high, partly because their relaxed cells are denser than the measured ones."}, "notes": ["Local fields, which are strong in a molecule or a molecular ion, would lower the index most along its bonds, and can halve the birefringence, though they hardly changed a carbonate's.", "The onsets rest on HSE06's gap, which is too narrow in such crystals, and leave out excitons, which lower a real edge and so take back much of that error, or reverse it. In our two tests, that gap lay 0.3 and 0.4 eV above the measured edge of absorption.", "The remaining notes are on the crystal's structure and ground state.", "In a crystal of molecules, the gap in r²SCAN+rVV10 was typically 35 to 45% narrower than by G₀W₀ in our tests."], "structure": {"cell": {"a": 3.829, "b": 21.918, "c": 10.025, "beta": 99.56}, "sites": [["C", "4e", 0.0439, 0.155, 0.1054], ["C", "4e", 0.0578, 0.0972, 0.1778], ["C", "4e", 0.1092, 0.5685, 0.9041], ["C", "4e", 0.12, 0.5457, 0.3639], ["C", "4e", 0.1198, 0.0119, 0.7902], ["C", "4e", 0.1542, 0.6666, 0.5314], ["C", "4e", 0.2544, 0.1935, 0.1883], ["C", "4e", 0.42, 0.1608, 0.3094], ["H", "4e", 0.0017, 0.6498, 0.6071], ["H", "4e", 0.1503, 0.0807, 0.5733], ["H", "4e", 0.1994, 0.7153, 0.548], ["H", "4e", 0.2066, 0.6048, 0.8456], ["H", "4e", 0.2888, 0.5467, 0.4622], ["H", "4e", 0.2918, 0.5601, 0.9972], ["H", "4e", 0.4052, 0.6422, 0.5494], ["O", "4e", 0.0914, 0.5121, 0.8299], ["O", "4e", 0.2799, 0.1021, 0.2996], ["O", "4e", 0.2993, 0.0556, 0.8355], ["O", "4e", 0.3578, 0.6756, 0.0974], ["Br", "4e", 0.3515, 0.2254, 0.6603]], "relaxed_in": "r²SCAN+rVV10", "starting_structure": "a measured one from the Crystallography Open Database"}, "values": {"refractive_index_at_long_wavelengths": 1.85, "electronic_permittivity": 3.41, "refractive_index_at_589_nm": 1.97, "refractive_index_at_589_nm_by_polarisation": {"at 35° from c": 1.59, "at 45° from a": 2.0, "along b": 2.28}, "birefringence_at_long_wavelengths": 0.511, "birefringence_at_589_nm": 0.692, "abbe_number": 6.4, "onset_of_direct_absorption_at_1_per_μm_eV": 2.95, "onset_above_band_gap_eV": 0.0, "onset_of_direct_absorption_at_10_per_μm_eV": 3.04, "direct_absorption_at_589_nm_per_μm": 0, "efficiency_of_an_ideal_solar_cell_0.5_μm_thick_by_direct_absorption_percent": 5.2}, "ground_state": {"method": "r²SCAN+rVV10", "program": "dft", "energy_above_hull_meV_per_atom": 276, "magnetic_order": "none"}, "notes_on_the_results": {"notes": ["Every transition is moved up by 0.73 eV, which makes the least direct gap 2.95 eV, as in HSE06. That is also its band gap.", "The transition across r²SCAN+rVV10's least direct gap, at Γ, is weak: its Kane energy 2|p|²/m is 0.81 eV, as a mean over polarisations. The first transition at that point whose mean Kane energy is 1 eV or more lies 0.19 eV higher. But absorption is strong just above that gap, so the transition across the least direct gap doesn't describe the edge.", "Some polarisation reaches 1 per μm at 2.95 eV, and at 3.15 eV all of them do, a spread of 0.20 eV. The first polarisation lies along b and the last at 16° from c, 90° apart.", "Up to 10 eV, the mean ε₂, smoothed by 0.1 eV, has 5 peaks, of which the lowest in energy and the most prominent are 3.7 at 3.3 eV, 3.8 at 3.8 eV, 1.6 at 7.5 eV and 1.6 at 8.6 eV.", "Sunlight (AM1.5G) offers 2.2 mA/cm² above the band gap of 2.95 eV, of which a film 500 nm thick on a mirror, with no reflection at its front, absorbs 2.1. With only the radiative loss of a perfect absorber with that gap, a film's efficiency would be 5.2%.", "The remaining notes are on the crystal's structure and ground state.", "Its volume ends 5% smaller than in the measured structure from which it began. The calculation leaves out thermal and zero-point expansion."]}, "run_times": {"this_property": ["HSE06 single point with band energies (80 atoms, 10 k-points, bands at 6 k-points): 25 s on 32 vCPUs (AMD EPYC).", "r²SCAN+rVV10 single point with independent-particle optics (80 atoms, 24 k-points, 12-point k-mesh for the optics, 337 bands, k·p interpolation between the k-points): 31 s on 16 vCPUs (AMD EPYC).", "r²SCAN+rVV10 single point with independent-particle optics (80 atoms, 24 k-points, 1 k-point for the optics, 104 empty bands): 40 s on 16 vCPUs (AMD EPYC).", "Together these used 32 vCPU-minutes."]}}